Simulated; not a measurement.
{"formula": "Ba2Mg3Al", "space_group": "R-3m", "property": "electric field gradients and quadrupole couplings", "method": {"name": "r²SCAN", "program": "dft", "known_error": "In our tests on 74 crystals, 83 quadrupole couplings of various elements lay typically 10% from the measured ones, and within 25% four times in five, though small ones can be far off."}, "notes": ["The gradients are for atoms at rest. Vzz is the tensor's principal value of largest size. A coupling is the size of eQVzz/h, for the isotope's tabulated quadrupole moment Q (Stone, IAEA, INDC(NDS)-0833, 2021)."], "caution": "Some of these results are doubtful; see the notes after them.", "values": {"sites": {"Ba": {"Vzz_1e21_V_per_m2": -1.01, "asymmetry": 0.0, "isotope": "137Ba", "quadrupole_coupling_size_MHz": 5.76, "highest_NQR_line_MHz": 2.88}, "Mg": {"Vzz_1e21_V_per_m2": 0.19, "asymmetry": 0.76, "isotope": "25Mg", "quadrupole_coupling_size_MHz": 0.913, "highest_NQR_line_MHz": 0.251}, "Al": {"Vzz_1e21_V_per_m2": 1.57, "asymmetry": 0.0, "Vzz_axis": "along c", "isotope": "27Al", "quadrupole_coupling_size_MHz": 5.58, "highest_NQR_line_MHz": 1.67}}}, "structure": {"cell": {"a": 6.438, "c": 15.872}, "sites": [["Ba", "6c", 0, 0, 0.3718], ["Mg", "9d", 0.5, 0, 0.5], ["Al", "3a", 0, 0, 0]], "relaxed_in": "r²SCAN", "starting_structure": "a calculated one from the Alexandria database"}, "ground_state": {"method": "r²SCAN", "program": "dft", "energy_above_hull_meV_per_atom": 45, "magnetic_order": "none"}, "notes_on_the_results": {"notes": ["By Löwdin's projections, Al's p orbital along the axis of Vzz holds 0.94 electrons, and the two across it 0.92 each on average. These counts move charge from anions to cations, so they compare only between sites with like neighbours, and to about 0.03 electron. In our tests an imbalance of under 0.2 electron followed the gradient poorly.", "At Ba and Mg, a coarser mesh of k-points may change the gradient by up to a quarter, or by 0.04 × 10²¹ V/m² where it is small.", "The remaining notes are on the crystal's structure and ground state.", "Another structure of this formula, in space group P6_3/mmc, lies 16 meV per atom below the crystal."]}, "run_times": {"this_property": ["r²SCAN single point with electric field gradients (6 atoms, 13×13×13 k-mesh): 9 s on 16 vCPUs (AMD EPYC).", "r²SCAN single point with electric field gradients (6 atoms, 1,024 k-points): 14 s on 4 vCPUs (AMD EPYC).", "r²SCAN single point (6 atoms, 8×8×8 k-mesh): 12 s on 4 vCPUs (AMD EPYC).", "Together these used 4.1 vCPU-minutes."]}}